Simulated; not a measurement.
{"formula": "Y2RuSn2", "space_group": "Ibam", "property": "electric field gradients and quadrupole couplings", "method": {"name": "r²SCAN", "program": "dft", "known_error": "In our tests on 74 crystals, 83 quadrupole couplings of various elements lay typically 10% from the measured ones, and within 25% four times in five, though small ones can be far off."}, "notes": ["The gradients are for atoms at rest. Vzz is the tensor's principal value of largest size. A coupling is the size of eQVzz/h, for the isotope's tabulated quadrupole moment Q (Stone, IAEA, INDC(NDS)-0833, 2021).", "Spin–orbit coupling is left out, which can move the gradients at and beside Sn. In our tests it moved some heavy elements' by next to nothing, and Bi's in Bi₂Se₃ by over half."], "caution": "Some of these results are doubtful; see the notes after them.", "structure": {"cell": {"a": 6.311, "b": 12.718, "c": 6.239}, "sites": [["Y", "8j", 0.2128, 0.1586, 0], ["Ru", "4a", 0, 0, 0.25], ["Sn", "8j", 0.1926, 0.4139, 0]], "relaxed_in": "r²SCAN", "starting_structure": "a calculated one from the Alexandria database"}, "values": {"sites": {"Y": {"Vzz_1e21_V_per_m2": -3.48, "asymmetry": 0.89}, "Ru": {"Vzz_1e21_V_per_m2": 6.31, "asymmetry": 0.67, "Vzz_axis": "along b", "isotope": "101Ru", "quadrupole_coupling_size_MHz": 70.2, "highest_NQR_line_MHz": 19.6}, "Sn": {"Vzz_1e21_V_per_m2": -15.4, "asymmetry": 0.36}}}, "ground_state": {"method": "r²SCAN", "program": "dft", "energy_above_hull_meV_per_atom": 104, "magnetic_order": "none"}, "notes_on_the_results": {"notes": ["By Löwdin's projections, Ru's d orbitals hold 7.54 electrons, and dxy + dx²−y² − (dxz + dyz)/2 − dz² is −0.13, with z along the axis of Vzz. These counts move charge from anions to cations, so they compare only between sites with like neighbours, and to about 0.03 electron. A positive imbalance makes Vzz more positive, but uneven p orbitals, which aren't counted, often outweigh it.", "At Y and Sn, a coarser mesh of k-points may change the gradient by up to a quarter, or by 0.04 × 10²¹ V/m² where it is small.", "Where the asymmetry is near 1, Vzz's sign and axis say little.", "The remaining notes are on the crystal's structure and ground state.", "Another structure of this formula, one from Alexandria in space group C2/m, lies 89 meV per atom below the crystal."]}, "run_times": {"this_property": ["r²SCAN single point with electric field gradients, 2 runs (10 atoms): 20 s (720 k-points) and 41 s (1,600 k-points) on 16 vCPUs (Intel Xeon).", "r²SCAN single point (10 atoms, 360 k-points): 60 s on 4 vCPUs (Intel Xeon).", "Together these used 20 vCPU-minutes."]}}